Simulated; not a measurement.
{"formula": "Pd6Zn5Sb", "space_group": "Cmmm", "property": "relaxed structure and formation energy", "method": {"name": "r²SCAN", "program": "dft", "known_error": "On alloys and other crystals with few anions or none in our tests, it missed measured formation enthalpies by 0.05 eV per atom and volumes by 1.5% on average. Its competing phases and elements may have used any of our builds. Put on one zero, their energies agreed within 0.13 meV per atom in nine of ten, but about one magnetic run in fifty ended in another state."}, "notes": ["The values with spin–orbit coupling rest on a further run, with no atom moved. All the others leave it out.", "The hull is built from a list of measured and predicted phases of these elements, in the same method. Most of those were relaxed by a learned potential and then loosely by DFT, which in a few left the potential's cell as it was.", "In our tests the cohesive energies of 22 transition metals missed by 0.4 eV per atom on average, and a compound carries its elements' errors in proportion.", "The states at the Fermi level are averaged over about 0.1 eV.", "A label such as Pd1 counts that element's sites, in the structure's order.", "The formation energy is relative to fcc Pd (ferromagnetic in r²SCAN, unlike the real metal; the moments lower that metal by about 10 meV per Pd atom), hcp Zn and rhombohedral Sb.", "Our list of phases has no other structure of this formula, so none was compared."], "values": {"formation_energy_eV_per_atom": -0.504, "energy_above_hull_meV_per_atom": 64, "cohesive_energy_eV_per_atom": 3.38, "band_gap_eV": 0.0, "states_at_fermi_level_per_eV_per_atom": 0.36, "unenhanced_sommerfeld_coefficient_mJ_per_K2_per_mol_of_atoms": 0.84, "density_g_per_cm3": 10.21, "volume_Å3_per_atom": 14.74, "magnetic_order": "none", "formation_energy_with_spin_orbit_eV_per_atom": -0.5, "band_gap_with_spin_orbit_eV": 0.0, "states_at_fermi_level_with_spin_orbit_per_eV_per_atom": 0.36, "dimensions_of_bonding": 3, "is_polar": false, "nearest_neighbours_Å": {"Pd–Zn": 2.59, "Pd–Sb": 2.74}, "neighbours": {"Pd1": "6 Zn (2 at 2.59, 2 at 2.63 and 2 at 2.87 Å), 2 Sb at 2.79 Å and 4 Pd at 2.94 Å", "Pd2": "7 Zn at 2.63 to 2.72 Å, 1 Sb at 2.74 Å and 4 Pd (2 at 2.90 and 2 at 2.94 Å)", "Zn1": "8 Pd (4 at 2.59 and 4 at 2.68 Å) and 4 Zn at 2.95 Å [distorted cuboctahedron]", "Zn2": "8 Pd (4 at 2.63 and 4 at 2.66 Å) and 4 Zn (2 at 2.88 and 2 at 2.95 Å) [distorted cuboctahedron]", "Zn3": "8 Pd (2 at 2.64, 4 at 2.72 and 2 at 2.87 Å), 2 Zn at 2.79 Å and 2 Sb at 2.99 Å [cuboctahedron]", "Sb": "8 Pd (4 at 2.74 and 4 at 2.79 Å) and 4 Zn at 2.99 Å"}, "lowest_mixture_of_other_formulas": [{"formula": "PdZn", "space_group": "P4/mmm", "share_of_atoms": 0.833, "formation_energy_eV_per_atom": -0.596, "structure_is_from": "the Materials Project"}, {"formula": "PdSb", "space_group": "P6_3/mmc", "share_of_atoms": 0.167, "formation_energy_eV_per_atom": -0.429, "structure_is_from": "the Materials Project"}], "energy_above_that_mixture_meV_per_atom": 64}, "structure": {"cell": {"a": 4.125, "b": 12.45, "c": 6.886}, "sites": [["Pd", "4k", 0, 0, 0.228], ["Pd", "8n", 0, 0.332, 0.2432], ["Zn", "2b", 0.5, 0, 0], ["Zn", "4i", 0, 0.1695, 0], ["Zn", "4j", 0, 0.1743, 0.5], ["Sb", "2c", 0.5, 0, 0.5]], "relaxed_in": "r²SCAN", "before_relaxation": {"source": "a calculated one from the Alexandria database", "space_group": "P2/m", "cell": {"a": 4.272, "b": 6.629, "c": 6.72, "beta": 106.24}, "sites": [["Pd", "2i", 0, 0.2352, 0], ["Pd", "4o", 0.3299, 0.2447, 0.6639], ["Zn", "1d", 0.5, 0, 0], ["Zn", "2m", 0.1696, 0, 0.3366], ["Zn", "2n", 0.173, 0.5, 0.3464], ["Sb", "1e", 0.5, 0.5, 0]]}}, "notes_on_the_results": {"notes": ["DFT reaches this structure both by itself and after a learned potential has taken the relaxation's first steps. No distortion of lower symmetry was looked for, except any that an order of spins or orbitals brings, so the crystal may be unstable against one.", "The crystal's relaxation began in space group P2/m with 12 atoms in the primitive cell, and ended within 0.03 Å of the higher symmetry of space group Cmmm.", "No lower state came from starting with parallel spins."]}, "run_times": {"relaxation_and_ground_state": ["The learned potential PET-MAD, first guess at the structure, which DFT may not use (12 atoms): 13 s on 4 vCPUs (AMD EPYC).", "r²SCAN single point, 6 runs (12 atoms): from 13 s (192 k-points, light settings) to 33 s (480 k-points) on 4 vCPUs (Intel Xeon), summing to 2.4 min.", "r²SCAN relaxation, 4 runs (12 atoms): from 10 s (84 k-points, 6 steps) to 67 s (216 k-points, 7 steps) on 16 vCPUs, summing to 2.3 min.", "r²SCAN single point with band energies (12 atoms, 240 k-points, bands at 204 k-points): 11 s on 16 vCPUs (AMD EPYC).", "r²SCAN single point with density of states (12 atoms, 144 k-points, 1,152-point k-mesh for the density of states): 12 s on 16 vCPUs (AMD EPYC).", "r²SCAN+SOC single point with density of states (12 atoms, 144 k-points, 1,152-point k-mesh for the density of states): 35 s on 16 vCPUs (AMD EPYC).", "Together these used 63 vCPU-minutes."]}}